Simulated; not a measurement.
{"formula": "CeBr3", "space_group": "P6_3/m", "property": "electric field gradients and quadrupole couplings", "method": {"name": "r²SCAN+U (U = 1 eV on Ce)", "program": "dft", "known_error": "In our tests on 74 crystals, none a known magnet or with a U, 83 quadrupole couplings lay typically 10% from the measured ones, but small ones can be far off, and in four salts with nearly degenerate d orbitals Fe's Mössbauer splittings were mostly 1.6 to 3 times too large."}, "notes": ["The gradients are for atoms at rest. Vzz is the tensor's principal value of largest size. A coupling is the size of eQVzz/h, for the isotope's tabulated quadrupole moment Q (Stone, IAEA, INDC(NDS)-0833, 2021).", "Spin–orbit coupling is left out, which can move the gradients at and beside Ce. In our tests it moved some heavy elements' by next to nothing, and Bi's in Bi₂Se₃ by over half.", "The gradients are those of the magnetic state, whose order, uneven filling of the orbitals or slight distortion can give a site a gradient or an asymmetry that the structure's symmetry forbids. Where it makes a site's atoms differ, the largest is given. An NQR line leaves out the hyperfine field of that order, which would split it.", "The remaining notes are on the crystal's structure and ground state.", "In our tests on UO₂, CeO₂ and CeF₃, the gap in r²SCAN+U was about 1 to 3 eV too narrow (against the measured gaps in Chen and Kaltsoyannis, J. Phys. Chem. C 126, 11426, 2022; Lukens et al., Chemical Science, 2023; and Itoh et al., Journal of Luminescence, 2009).", "r²SCAN+U can choose the wrong magnetic order, or give one to a crystal that really has none."], "caution": "The crystal's structure or ground state is in some doubt; see the notes after the results.", "structure": {"cell": {"a": 8.084, "c": 4.43}, "sites": [["Ce", "2c", "1/3", "2/3", 0.25], ["Br", "6h", 0.389, 0.0885, 0.25]], "relaxed_in": "r²SCAN+U (U = 1 eV on Ce)", "starting_structure": "a calculated one from the Materials Project"}, "values": {"sites": {"Ce": {"Vzz_1e21_V_per_m2": null}, "Br": {"Vzz_1e21_V_per_m2": -9.67, "asymmetry": 0.49, "Vzz_axis": "at right angles to c", "isotope": "79Br", "quadrupole_coupling_size_MHz": 72.2, "highest_NQR_line_MHz": 37.5}}}, "ground_state": {"method": "r²SCAN+U", "program": "dft", "energy_above_hull_meV_per_atom": 0, "magnetic_order": "ferromagnetic", "kind_of_order_is_decided_in_this_method": false}, "notes_on_the_results": {"notes": ["In 10²¹ V/m², Vzz comes out as −4.49 (asymmetry 0.00) at Ce. That isn't given as a value, since the f shell may be partly filled, and this calculation can't be relied on for which of its orbitals are filled.", "By Löwdin's projections, Br's p orbital along the axis of Vzz holds 1.85 electrons, and the two across it 1.76 each on average. These counts move charge from anions to cations, so they compare only between sites with like neighbours, and to about 0.03 electron. In our tests an imbalance of under 0.2 electron followed the gradient poorly.", "The remaining notes are on the crystal's structure and ground state.", "The magnetic order is undecided, since the lowest states are too close to rank with confidence.", "The gap depends on the order: in r²SCAN+U and on the same k-points, another state, with opposed spins and no net moment, has a gap that is 0.09 eV wider.", "The electrons with a U may settle in several states, and this is the lowest that a search found in this cell."]}, "run_times": {"this_property": ["r²SCAN+U single point with electric field gradients (8 atoms, 250 k-points, spin-polarised): 2.0 min on 4 vCPUs (AMD EPYC).", "r²SCAN+U single point (8 atoms, 250 k-points, spin-polarised): 1.9 min on 4 vCPUs (AMD EPYC).", "Together these used 15 vCPU-minutes."]}}